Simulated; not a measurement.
{"material": "amorphous Zr₀.₈Ta₀.₂O₂.₁ on GaN", "family": "amorphous insulators on GaN and silicon carbide", "design": {"channel": "GaN", "host": "Zr", "guest": "Ta", "share": 0.2, "nitrogen": 0}, "what": "one cell of amorphous Zr₀.₈Ta₀.₂O₂.₁", "formula": "Ta6Zr24O63", "method": "Quenched from the melt with the learned potential PET-MAD, which also gave the vibrations, and relaxed with its cell in r²SCAN (our DFT code). The gap with vibrations is from one snapshot, so its difference from the gap at rest is noisy. A gap is at Γ. It passes over one filled level for every 20 anions, and up to as many empty ones that are spread over fewer than ten atoms. The optical permittivity is from r²SCAN in VASP.", "check_against_measurements": {"summary": "Barriers for holes were compared with 18 photoemission values from three groups, mostly of simple oxides on GaN. A change of insulator within one group's values was 0.63 eV off, against 1.03 eV for predicting no change, but among the metal oxides alone it was hardly better than predicting no change. Barriers for electrons failed the same check (1.6 eV off, no better than no change), and oxynitrides, the interface's own dipole and the other properties are unchecked.", "properties": {"barrier for holes": {"bar": "missed, with an error in a change of 0.63 eV, where 0.5 was allowed and predicting no change gives 1.03", "least_change_taken_as_resolved": "0.65 eV"}}, "failed": {"barrier for electrons": "an error in a change of 1.63 eV, against a bar of 0.50 and 1.60 for predicting no change"}}, "known_limit": "Against 12 measured cases on GaN and SiC, ten of this method's conduction edges were within about 0.8 eV, as often high as low. MgO's was about 3 eV too low, and that of an oxide of Al and Ti 1.5 eV too high. So a change in the barrier for electrons between insulators was no better than predicting none.", "caveats": ["By our own rule, a cell is partly crystallised if its cations' strongest Bragg peak is over half a perfect crystal's. Glassy ones have 0.15 to 0.4 of it, and some lie between.", "The hybrid's gaps of these glasses can miss those of real films by about 2 eV either way. Silica's is 9.9 eV against a measured 8.9 (Afanas'ev and Stesmans, 2000), and MgO's barriers on GaN are 2.3 eV for holes and 0.1 for electrons, against a measured 1.2 and 2.8 (Supardan and colleagues, 2019)."], "quench_ps": 14.1, "partly_crystallised": false, "density_g_cm3": 5.793, "optical_permittivity_zz": 4.397, "gap_ev": {"r2scan": 3.882, "hse06": 4.97, "dielectric_dependent_pbe0": 5.525, "dielectric_dependent_pbe0_with_vibrations": 5.203}, "cations": {"Ta": {"anions_around": 6.667, "median_bond_angstrom": 2.033}, "Zr": {"anions_around": 6.458, "median_bond_angstrom": 2.143}}, "largest_force_left_ev_angstrom": 0.055, "structure_from_learned_potential": {"lattice_angstrom": [[10.784, 0.0, 0.0], [0.0, 10.784, 0.0], [0.0, 0.0, 10.784]], "sites_fractional": [["O", 0.4962, 0.237, 0.3806], ["O", 0.1465, 0.4316, 0.4259], ["O", 0.8102, 0.8788, 0.9627], ["Zr", 0.6011, 0.5019, 0.8199], ["Zr", 0.3401, 0.3709, 0.4276], ["Zr", 0.3253, 0.3897, 0.749], ["O", 0.1998, 0.5008, 0.6667], ["O", 0.9812, 0.5893, 0.7676], ["Zr", 0.5474, 0.629, 0.5183], ["O", 0.472, 0.0713, 0.5839], ["O", 0.22, 0.4762, 0.9047], ["Zr", 0.0099, 0.2691, 0.1315], ["Zr", 0.9529, 0.5939, 0.1807], ["Zr", 0.8891, 0.1068, 0.6706], ["O", 0.4066, 0.2198, 0.0664], ["O", 0.7177, 0.8656, 0.3369], ["O", 0.4268, 0.5751, 0.1084], ["Zr", 0.131, 0.6015, 0.5218], ["O", 0.9784, 0.9517, 0.3419], ["O", 0.9214, 0.2424, 0.7915], ["Ta", 0.6415, 0.9821, 0.957], ["O", 0.9573, 0.4245, 0.253], ["O", 0.502, 0.6875, 0.3039], ["O", 0.9382, 0.1223, 0.0326], ["O", 0.9232, 0.6542, 0.0067], ["O", 0.4763, 0.6039, 0.7068], ["O", 0.1121, 0.8118, 0.8719], ["Ta", 0.3199, 0.618, 0.2626], ["O", 0.7298, 0.7046, 0.5278], ["O", 0.1754, 0.3053, 0.0873], ["O", 0.6173, 0.8009, 0.05], ["O", 0.2151, 0.7319, 0.6618], ["O", 0.3504, 0.5658, 0.4501], ["O", 0.2172, 0.9949, 0.3163], ["O", 0.6701, 0.1694, 0.0128], ["Zr", 0.6297, 0.3275, 0.5087], ["Zr", 0.8422, 0.604, 0.6451], ["Ta", 0.7535, 0.694, 0.9887], ["O", 0.7378, 0.6511, 0.8129], ["O", 0.4209, 0.9424, 0.0102], ["O", 0.9958, 0.9788, 0.5674], ["Zr", 0.4228, 0.7909, 0.7386], ["O", 0.2733, 0.224, 0.7919], ["Zr", 0.6149, 0.0303, 0.6793], ["Zr", 0.9912, 0.955, 0.9649], ["O", 0.9933, 0.2191, 0.5445], ["O", 0.365, 0.4287, 0.2536], ["O", 0.9513, 0.4971, 0.5291], ["O", 0.6404, 0.0081, 0.1356], ["O", 0.1925, 0.0185, 0.9883], ["O", 0.2297, 0.9939, 0.55], ["Zr", 0.574, 0.858, 0.2352], ["Ta", 0.8048, 0.2492, 0.9206], ["O", 0.5822, 0.8735, 0.8046], ["O", 0.7955, 0.3288, 0.4212], ["O", 0.4786, 0.8006, 0.5632], ["O", 0.5246, 0.0894, 0.8493], ["O", 0.6218, 0.3472, 0.1801], ["O", 0.9771, 0.7317, 0.5643], ["O", 0.7675, 0.9572, 0.5935], ["O", 0.0835, 0.842, 0.0925], ["Ta", 0.9674, 0.3519, 0.4239], ["O", 0.7589, 0.6248, 0.1757], ["O", 0.7583, 0.0664, 0.8283], ["Zr", 0.1177, 0.8442, 0.2717], ["O", 0.8826, 0.3629, 0.0281], ["O", 0.0181, 0.2092, 0.3096], ["O", 0.6765, 0.4868, 0.6251], ["O", 0.6401, 0.5512, 0.997], ["O", 0.327, 0.7171, 0.9013], ["O", 0.2502, 0.2074, 0.4357], ["Zr", 0.3213, 0.4174, 0.0531], ["O", 0.179, 0.567, 0.1651], ["Zr", 0.5939, 0.5246, 0.199], ["O", 0.0124, 0.0106, 0.7906], ["Zr", 0.1409, 0.9075, 0.6881], ["O", 0.3013, 0.7869, 0.1707], ["O", 0.6995, 0.3512, 0.8311], ["O", 0.4463, 0.4112, 0.8914], ["O", 0.2003, 0.7111, 0.3764], ["Zr", 0.5498, 0.1799, 0.1764], ["Zr", 0.3736, 0.0656, 0.4326], ["Zr", 0.8563, 0.8497, 0.4618], ["Zr", 0.0903, 0.0801, 0.4349], ["O", 0.966, 0.7157, 0.3098], ["Ta", 0.2684, 0.8502, 0.0041], ["O", 0.442, 0.3639, 0.595], ["O", 0.7073, 0.1913, 0.6155], ["O", 0.4754, 0.0098, 0.2878], ["O", 0.589, 0.4842, 0.3948], ["Zr", 0.1471, 0.6266, 0.8207], ["O", 0.3077, 0.9413, 0.7853], ["Zr", 0.3476, 0.1063, 0.9124]]}, "structure_after_r2scan": {"lattice_angstrom": [[10.454, -0.242, -0.201], [-0.242, 10.905, -0.131], [-0.201, -0.131, 10.781]], "sites_fractional": [["O", 0.4909, 0.2423, 0.3766], ["O", 0.1456, 0.4307, 0.4325], ["O", 0.8118, 0.8792, 0.9663], ["Zr", 0.6065, 0.4964, 0.8162], ["Zr", 0.344, 0.3751, 0.4214], ["Zr", 0.3142, 0.384, 0.7446], ["O", 0.1919, 0.5021, 0.6706], ["O", 0.9763, 0.5681, 0.7853], ["Zr", 0.5532, 0.628, 0.5204], ["O", 0.4765, 0.0777, 0.5745], ["O", 0.2383, 0.4766, 0.9083], ["Zr", 0.0138, 0.2711, 0.131], ["Zr", 0.9518, 0.5932, 0.1961], ["Zr", 0.8882, 0.1032, 0.668], ["O", 0.398, 0.2022, 0.0489], ["O", 0.7019, 0.8733, 0.3432], ["O", 0.423, 0.5785, 0.1166], ["Zr", 0.1414, 0.6061, 0.5198], ["O", 0.9746, 0.9436, 0.3292], ["O", 0.9323, 0.2384, 0.7922], ["Ta", 0.6426, 0.981, 0.9593], ["O", 0.9533, 0.4222, 0.2549], ["O", 0.506, 0.6909, 0.3175], ["O", 0.9463, 0.1221, 0.0279], ["O", 0.9252, 0.6581, 0.0227], ["O", 0.4778, 0.5992, 0.7068], ["O", 0.1145, 0.8057, 0.8712], ["Ta", 0.3188, 0.6268, 0.2706], ["O", 0.7387, 0.696, 0.5182], ["O", 0.1818, 0.3164, 0.0839], ["O", 0.6165, 0.7972, 0.0579], ["O", 0.2292, 0.7244, 0.6674], ["O", 0.347, 0.5693, 0.4568], ["O", 0.2125, 0.0051, 0.3061], ["O", 0.6669, 0.173, 0.0129], ["Zr", 0.627, 0.3151, 0.5212], ["Zr", 0.8527, 0.6069, 0.6519], ["Ta", 0.7548, 0.6981, 0.9922], ["O", 0.7425, 0.6546, 0.8152], ["O", 0.4374, 0.9513, 0.0104], ["O", 0.9859, 0.982, 0.5551], ["Zr", 0.4188, 0.7763, 0.7429], ["O", 0.2594, 0.2169, 0.7754], ["Zr", 0.6066, 0.0002, 0.672], ["Zr", 0.0004, 0.9575, 0.9592], ["O", 0.9889, 0.2206, 0.5409], ["O", 0.322, 0.4451, 0.2515], ["O", 0.9518, 0.5058, 0.5263], ["O", 0.6534, 0.0114, 0.1402], ["O", 0.2024, 0.0173, 0.9786], ["O", 0.2224, 0.9865, 0.539], ["Zr", 0.5559, 0.8667, 0.2244], ["Ta", 0.8056, 0.2441, 0.9108], ["O", 0.5823, 0.8658, 0.8187], ["O", 0.7833, 0.3309, 0.4205], ["O", 0.5047, 0.8105, 0.5834], ["O", 0.5305, 0.0827, 0.8355], ["O", 0.5523, 0.3633, 0.1548], ["O", 0.9948, 0.7439, 0.5925], ["O", 0.7664, 0.9411, 0.6013], ["O", 0.0972, 0.8529, 0.0928], ["Ta", 0.9641, 0.3524, 0.4267], ["O", 0.7583, 0.631, 0.1862], ["O", 0.763, 0.062, 0.8302], ["Zr", 0.1228, 0.8405, 0.2748], ["O", 0.884, 0.3587, 0.0261], ["O", 0.0092, 0.2117, 0.3079], ["O", 0.6813, 0.4883, 0.6238], ["O", 0.6382, 0.5531, 0.9948], ["O", 0.3326, 0.72, 0.9135], ["O", 0.2472, 0.212, 0.4394], ["Zr", 0.3515, 0.3982, 0.0519], ["O", 0.1513, 0.6212, 0.1884], ["Zr", 0.5903, 0.5363, 0.2082], ["O", 0.0173, 0.0005, 0.7821], ["Zr", 0.1302, 0.8938, 0.6731], ["O", 0.3279, 0.7997, 0.1774], ["O", 0.7031, 0.3455, 0.82], ["O", 0.4547, 0.3938, 0.8802], ["O", 0.2246, 0.7341, 0.3939], ["Zr", 0.5435, 0.1748, 0.1653], ["Zr", 0.3696, 0.0743, 0.4249], ["Zr", 0.8512, 0.8471, 0.4544], ["Zr", 0.0818, 0.082, 0.4274], ["O", 0.9722, 0.7107, 0.3393], ["Ta", 0.2743, 0.8543, 0.0083], ["O", 0.4391, 0.3646, 0.5976], ["O", 0.7105, 0.1759, 0.6096], ["O", 0.4708, 0.0242, 0.2757], ["O", 0.5686, 0.4781, 0.3959], ["Zr", 0.1518, 0.618, 0.8275], ["O", 0.3112, 0.9339, 0.7754], ["Zr", 0.3484, 0.0993, 0.8811]]}, "run_times": ["r²SCAN and HSE06 on the channel's crystal in our DFT code (4 atoms): 11 s on 16 vCPUs (Intel Xeon).", "melt, quench and vibrations of the glass with PET-MAD, 6 runs (93 atoms): 1,764 to 1,951 s each on 4 vCPUs (AMD EPYC).", "r²SCAN relaxation of the glass in our DFT code, 6 runs (93 atoms): 109 to 373 s each on 16 vCPUs (AMD EPYC, Intel Xeon).", "levels of the glass in our DFT code, once with HSE06 and twice with dielectric-dependent PBE0, 6 runs (93 atoms): 173 to 375 s each on 16 vCPUs (AMD EPYC).", "melt and quench of the insulator on the channel with PET-MAD, 10 runs (270 atoms): 795 to 1,571 s each on 16 vCPUs (AMD EPYC, Intel Xeon).", "r²SCAN relaxation of the stack in our DFT code, 10 runs (360 atoms): 371 to 1,158 s each on 16 vCPUs (AMD EPYC, Intel Xeon)."]}